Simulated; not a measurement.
{"formula": "C10H14CoN8O2", "space_group": "P-1", "property": "electric field gradients and quadrupole couplings", "method": {"name": "r²SCAN+rVV10", "program": "dft", "known_error": "In our tests on 74 crystals, none a known magnet or with a U, 83 quadrupole couplings lay typically 10% from the measured ones, but small ones can be far off, and in four salts with nearly degenerate d orbitals Fe's Mössbauer splittings were mostly 1.6 to 3 times too large."}, "notes": ["The gradients are for atoms at rest. Vzz is the tensor's principal value of largest size. A coupling is the size of eQVzz/h, for the isotope's tabulated quadrupole moment Q (Stone, IAEA, INDC(NDS)-0833, 2021). A site's number counts its element's sites in the structure's order.", "The gradients are those of the magnetic state, whose order, uneven filling of the orbitals or slight distortion can give a site a gradient or an asymmetry that the structure's symmetry forbids. Where it makes a site's atoms differ, the largest is given. An NQR line leaves out the hyperfine field of that order, which would split it.", "Our tests had no ²H, and no ¹⁴N in a molecule. Where water or a CH₃, NH₃ or NH₄ group turns, a measured coupling is an average, and can be far smaller.", "The remaining notes are on the crystal's structure and ground state.", "Without a U, the gap in r²SCAN+rVV10 of a compound with moments on an open d shell can be several times too narrow.", "r²SCAN+rVV10 can choose the wrong magnetic order, or give one to a crystal that really has none."], "caution": "Some of these results are doubtful; see the notes after them.", "structure": {"cell": {"a": 6.21, "b": 7.332, "c": 8.101, "alpha": 101.73, "beta": 105.94, "gamma": 100.51}, "sites": [["Co", "1a", 0, 0, 0], ["C", "2i", 0.1539, 0.8078, 0.5353], ["C", "2i", 0.2146, 0.6447, 0.9046], ["C", "2i", 0.2352, 0.3341, 0.8788], ["C", "2i", 0.4434, 0.1223, 0.288], ["C", "2i", 0.4333, 0.6867, 0.4036], ["O", "2i", 0.2357, 0.1231, 0.2607], ["N", "2i", 0.1723, 0.7903, 0.956], ["N", "2i", 0.2091, 0.1818, 0.9052], ["N", "2i", 0.273, 0.4942, 0.8361], ["N", "2i", 0.39, 0.7943, 0.5573], ["H", "2i", 0.0395, 0.6643, 0.5037], ["H", "2i", 0.096, 0.8719, 0.4259], ["H", "2i", 0.1454, 0.896, 0.6574], ["H", "2i", 0.3831, 0.3061, 0.5636], ["H", "2i", 0.335, 0.5361, 0.3651], ["H", "2i", 0.378, 0.7472, 0.291], ["H", "2i", 0.5019, 0.0489, 0.1829]], "relaxed_in": "r²SCAN+rVV10", "starting_structure": "a measured one from the Crystallography Open Database"}, "values": {"sites": {"Co": {"Vzz_1e21_V_per_m2": -12.3, "asymmetry": 0.6, "Vzz_axis": "at 39° to its shortest bond (to N)", "isotope": "59Co", "quadrupole_coupling_size_MHz": 125, "highest_NQR_line_MHz": 25.8}, "C1": {"Vzz_1e21_V_per_m2": 3.45, "asymmetry": 0.22}, "C2": {"Vzz_1e21_V_per_m2": -2.6, "asymmetry": 0.08}, "C3": {"Vzz_1e21_V_per_m2": -2.69, "asymmetry": 0.17}, "C4": {"Vzz_1e21_V_per_m2": 3.6, "asymmetry": 0.64}, "C5": {"Vzz_1e21_V_per_m2": 3.24, "asymmetry": 0.17}, "O": {"Vzz_1e21_V_per_m2": -11.4, "asymmetry": 0.74, "isotope": "17O", "quadrupole_coupling_size_MHz": 7.08, "highest_NQR_line_MHz": 1.96}, "N1": {"Vzz_1e21_V_per_m2": 2.57, "asymmetry": 1.0, "isotope": "14N", "quadrupole_coupling_size_MHz": 1.27, "highest_NQR_line_MHz": 1.27}, "N2": {"Vzz_1e21_V_per_m2": -2.75, "asymmetry": 0.84, "isotope": "14N", "quadrupole_coupling_size_MHz": 1.36, "highest_NQR_line_MHz": 1.3}, "N3": {"Vzz_1e21_V_per_m2": 7.93, "asymmetry": 0.39, "isotope": "14N", "quadrupole_coupling_size_MHz": 3.92, "highest_NQR_line_MHz": 3.32}, "N4": {"Vzz_1e21_V_per_m2": -7.12, "asymmetry": 0.09, "isotope": "14N", "quadrupole_coupling_size_MHz": 3.52, "highest_NQR_line_MHz": 2.72}, "H1": {"Vzz_1e21_V_per_m2": 2.74, "asymmetry": 0.08, "isotope": "2H", "quadrupole_coupling_size_MHz": 0.189, "highest_NQR_line_MHz": 0.146}, "H2": {"Vzz_1e21_V_per_m2": 2.67, "asymmetry": 0.08, "isotope": "2H", "quadrupole_coupling_size_MHz": 0.184, "highest_NQR_line_MHz": 0.142}, "H3": {"Vzz_1e21_V_per_m2": 2.7, "asymmetry": 0.08, "isotope": "2H", "quadrupole_coupling_size_MHz": 0.187, "highest_NQR_line_MHz": 0.144}, "H4": {"Vzz_1e21_V_per_m2": 2.8, "asymmetry": 0.05, "isotope": "2H", "quadrupole_coupling_size_MHz": 0.193, "highest_NQR_line_MHz": 0.147}, "H5": {"Vzz_1e21_V_per_m2": 2.68, "asymmetry": 0.07, "isotope": "2H", "quadrupole_coupling_size_MHz": 0.185, "highest_NQR_line_MHz": 0.142}, "H6": {"Vzz_1e21_V_per_m2": 2.7, "asymmetry": 0.07, "isotope": "2H", "quadrupole_coupling_size_MHz": 0.186, "highest_NQR_line_MHz": 0.143}, "H7": {"Vzz_1e21_V_per_m2": 2.52, "asymmetry": 0.07, "isotope": "2H", "quadrupole_coupling_size_MHz": 0.174, "highest_NQR_line_MHz": 0.134}}}, "ground_state": {"method": "r²SCAN+rVV10", "program": "dft", "energy_above_hull_meV_per_atom": 226, "magnetic_order": "antiferromagnetic"}, "notes_on_the_results": {"notes": ["By Löwdin's projections, Co's d orbitals hold 7.22 electrons, and dxy + dx²−y² − (dxz + dyz)/2 − dz² is −0.42, with z along the axis of Vzz. These counts move charge from anions to cations, so they compare only between sites with like neighbours, and to about 0.03 electron. A positive imbalance makes Vzz more positive, but uneven p orbitals, which aren't counted, often outweigh it.", "Where the asymmetry is near 1, Vzz's sign and axis say little.", "The remaining notes are on the crystal's structure and ground state.", "Its volume ends 8% smaller and its cell's c ends 6% shorter than in the measured structure from which it began. The calculation leaves out thermal and zero-point expansion."]}, "run_times": {"this_property": ["r²SCAN+rVV10 single point with electric field gradients (70 atoms, 60 k-points, spin-polarised): 3.0 min on 16 vCPUs (AMD EPYC).", "r²SCAN+rVV10 single point (70 atoms, 60 k-points, spin-polarised): 3.2 min on 16 vCPUs (AMD EPYC).", "Together these used 1.7 vCPU-hours."]}}